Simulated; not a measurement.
{"formula": "Ag6InAl", "space_group": "P4/mmm", "property": "Bader charges", "method": {"name": "r²SCAN, with Bader's analysis of the density", "program": "our DFT code", "known_error": "In our tests on over 100 crystals, our DFT code's and VASP's mean charges of an element differed by 0.01 e in the median, and by about 0.3 e at most, in perchlorates, where our DFT code's match a calculation with all the electrons."}, "notes": ["Sites are numbered by element in the order of the structure's list, and are given only where an element's atoms differ by 0.05 e or more.", "A Bader charge is not an oxidation state: in a salt it's usually smaller, and in an alloy it also counts how the atoms share the space.", "Our own script averages the atoms' charges, and gives any maximum of the density on a bond between two like atoms of a non-metal or metalloid to those atoms.", "Electrons between the atoms, as in an electride, count as an atom's unless the density has a maximum there."], "structure": {"cell": {"a": 4.173, "c": 8.035}, "sites": [["Ag", "1a", 0, 0, 0], ["Ag", "1b", 0, 0, 0.5], ["Ag", "4i", 0, 0.5, 0.2606], ["In", "1c", 0.5, 0.5, 0], ["Al", "1d", 0.5, 0.5, 0.5]], "relaxed_in": "r²SCAN", "starting_structure": "a calculated one from the Alexandria database"}, "values": {"mean_charges_e": {"Ag": -0.24, "In": 0.44, "Al": 1.01}, "charges_of_unlike_sites_e": {"Ag1": -0.15, "Ag2": -0.23, "Ag3": -0.27}, "mean_basin_volumes_Å3": {"Ag": 18.3, "In": 18.2, "Al": 12.1}}, "ground_state": {"method": "r²SCAN", "program": "our DFT code", "energy_above_hull_meV_per_atom": 33, "magnetic_order": "none"}, "run_times": {"this_property": ["Our DFT code, r²SCAN single point with Bader charges (8 atoms, 576 k-points): 34 s on 4 vCPUs (Intel Xeon)."]}}